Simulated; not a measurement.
{"capacitor": "A film of polar (Pca2₁) Hf₀.₅Zr₀.₅O₂ (001), 8 cation planes thick, at the polar bulk's lattice, between Ni(111) electrodes", "model": "It's a periodic stack at 0 K, which starts as one domain with abrupt, coherent interfaces, though the search may move their outermost anions. One slab of the electrode joins the film's top to the next image's bottom, which shorts the capacitor. The cell's area is 79.2 Å², each plane has 6 of the film's cations, and the electrodes are strained onto it. The alloy is one ordered arrangement, with the same composition in every layer, so its gap can differ from a random alloy's. Unless a change is named, the film starts stoichiometric, with each face ending in half of a plane of O, one for each outermost cation. Polarisation is counted from the cubic fluorite's, with every O kept between its two planes of cations.", "method": "Plane-wave PAW DFT in VASP 6.6.1 at 520 eV, with 3 irreducible k-points, Gaussian smearing of 0.15 eV and collinear spin. For each face the learned potential PET-MAD proposed structures, from a basin-hopping search of the registry and the outermost atoms' places, at one orientation of the electrode. Where it found several low ones, they were ranked by three DFT steps each, in a film of 6 cation planes whose middle was held as in the bulk. The whole stack's atoms and its third cell vector were then relaxed in r²SCAN+rVV10, with PET-MAD proposing the steps. Every other method is a single point on that structure. A barrier is the distance from the Fermi level to the film's band edge, extrapolated to its outermost cations along the straight line of the electrostatic potential at its middle's atoms, whose slope is the field. In a polar (001) fluorite that line is fitted with a tail from each face, which falls to 31% a plane, so its field is the one that the middle would have without the faces' distortions. r²SCAN+rVV10's edges are those of a crystal that repeats the film's middle, on a Γ-centred mesh and without spin–orbit coupling. Each other method's edges are those, moved by its difference from r²SCAN+rVV10 in the bulk. r²SCAN+rVV10, PBEsol, LDA and RPBE, whose gaps are too small, are each self-consistent in the whole stack. The values with HSE06's edges keep r²SCAN+rVV10's potential and Fermi level in the stack. The polarisation is the Berry phase of the crystal that repeats the middle, and the displacement field adds the electrons' response to the film's field, by PBEsol's optical permittivity. A layer's offset is null where it lacks a fifth or more of the bulk's anions. A contact is a pair within 1.2 times the sum of its covalent radii, and isn't a bond where anions lie between two metals.", "known_errors": "These ideal interfaces miss our marks against measured ones, which are rough, oxidised and full of defects. Our 52 barriers with HSE06's edges are a mean of 0.6 eV (28%) off, counting three that we couldn't calculate as wholly wrong, and their changes between electrodes 0.47 eV (94%), with 71% of signs right. In GaN the Fermi level always came out too near the valence band, by up to 1.2 eV. In our own tests, HSE06 in the whole stack differed from its edges alone by a mean of 0.15 eV, and by up to 0.7 (25%). An electrode twice as thick moved two stacks' barriers by up to 0.07 eV (3%), and Quantum ESPRESSO matched VASP's PBEsol barriers to a mean of 0.01 eV (under 1%). The barriers' changes on switching also miss our mark. Eight are a mean of 0.7 eV (130%) from measured ones, which is worse than guessing no change. SrRuO₃'s screening length on BaTiO₃ is 2.1 and 3.4 times two measured ones. An electrode twice as thick moved two stacks' changes by 0.05 eV (14 and 10%). Faces of nearly the same energy can have very different barriers, and the search can miss a lower one. Between HfO₂, Hf₀.₅Zr₀.₅O₂ and ZrO₂ on one electrode, beyond the usual shift between those films, 30% of the barriers differed by over 0.25 eV (14% of their mean), and the worst by 2.5 eV, which can reverse the change on switching. So such a difference may come from the face that was found, and not from the film or electrode.", "numerical_checks": "The relaxation took 6 DFT points, and left a largest force of 0.020 eV/Å. With the faces' tails fitted, r²SCAN+rVV10's voltage across the film, as the top's barrier less the bottom's, is 0.70 V, where a plain line gives 0.40. A finer k-mesh moves PBEsol's barriers by up to 0.006 eV (0.1% of its gap), and the voltage across the film from 0.671 to 0.668 V (by 0%).", "the_film's_bulk": {"lattice": "stress-free", "atoms_in_its_cell": 12, "that_cell's_r²SCAN+rVV10_edges_A": [5.245, 5.035, 5.057], "angles_deg": [90.0, 90.0, 90.0], "gaps_eV": {"r²SCAN+rVV10": 4.59, "PBEsol": 4.03, "LDA": 3.97, "RPBE": 4.14, "TASK": 5.33, "HSE06": 5.75}, "the_polar_phase's_r²SCAN+rVV10_polarisation_across_the_film_uC_per_cm2": 54.7, "its_PBEsol_optical_permittivity": 5.22}, "the_electrodes": {"crystal": "fcc Ni", "face": "Ni(111)", "r²SCAN+rVV10_bulk_a_b_c_A": [3.469, 3.469, 3.469], "principal_strains_to_fit_the_film_percent": [3.6, -2.1], "atomic_planes": 5, "atoms_in_its_first_plane": {"Ni": 15}}, "on_switching": {"about": "The downward state is the upward one inverted. Each polarity has its own lowest interfaces, so these include any change in their bonding or registry, which a real electrode may not follow. The effective screening length is ε₀ times the barrier's change over the displacement field's, and is negative where that bonding outweighs the imperfect screening.", "either_electrode": {"electron_barrier_with_the_polarisation_pointing_away_less_towards_it_eV": {"r²SCAN+rVV10": -0.7, "PBEsol": -0.67, "LDA": -0.67, "RPBE": -0.69, "the_methods_agree_in_sign": "yes", "PBEsol_on_a_finer_k-mesh": -0.67}, "r²SCAN+rVV10_effective_screening_length_A": -0.049}}, "polarised_upwards": {"outcome": "It stays polar, with 111% of the bulk's polarisation across its middle.", "between_the_outermost_cation_planes_A": 17.51, "barriers_at_the_bottom_and_top_eV": {"HSE06's edges on r²SCAN+rVV10's line-up": {"for_electrons": [2.19, 2.89], "for_holes": [3.59, 2.89]}, "r²SCAN+rVV10": {"for_electrons": [1.77, 2.47], "for_holes": [2.85, 2.15]}, "PBEsol": {"for_electrons": [1.6, 2.27], "for_holes": [2.45, 1.78]}, "LDA": {"for_electrons": [1.57, 2.23], "for_holes": [2.43, 1.77]}, "RPBE": {"for_electrons": [1.64, 2.32], "for_holes": [2.53, 1.84]}, "PBEsol_on_a_finer_k-mesh": {"for_electrons": [1.6, 2.26], "for_holes": [2.46, 1.79]}}, "upward_field_in_the_film_MV_per_cm": {"r²SCAN+rVV10": 4.0, "PBEsol": 3.8, "LDA": 3.8, "RPBE": 3.9}, "r²SCAN+rVV10_in_the_middle": {"upward_polarisation_of_its_structure_at_no_field_uC_per_cm2": 60.8, "upward_displacement_field_uC_per_cm2": 62.7, "strain_across_the_film_percent": -0.4}, "r²SCAN+rVV10_cation_planes_from_the_bottom": {"height_A": [0.0, 2.51, 5.04, 7.56, 10.09, 12.6, 15.1, 17.51], "cations'_offset_above_their_layer's_anions_A": [null, 0.31, 0.32, 0.32, 0.32, 0.33, 0.35, null], "that_offset_in_the_bulk_A": [0.29, 0.29, 0.29, 0.29, 0.29, 0.29, 0.29, 0.29], "states_at_the_Fermi_level_per_eV_and_cation": [0.039, 0.002, 0.00013, 1.2e-05, 2.8e-05, 0.00033, 0.0039, 0.067], "cations'_mean_Bader_charge_e": [2.56, 2.67, 2.67, 2.67, 2.67, 2.67, 2.67, 2.42]}, "r²SCAN+rVV10_interfaces": {"bottom": {"outermost_cations_to_the_electrode's_first_plane_A": 2.74, "that_plane's_buckling_A": 0.26, "outermost_non-metals'_heights_beyond_those_cations_A": {"O": [1.2, 1.2, 1.21, 1.25, 1.31, 1.57]}, "contacts_from_the_film_to_the_electrode": [{"pair": "O–Ni", "per_nm2": 17.7, "shortest_and_mean_A": [1.89, 1.97]}, {"pair": "Zr–Ni", "per_nm2": 15.1, "shortest_and_mean_A": [2.74, 3.23]}, {"pair": "Hf–Ni", "per_nm2": 12.6, "shortest_and_mean_A": [2.76, 3.25]}], "Bader_charge_of_the_electrode's_nearer_half_e_per_nm2": 2.36, "outermost_non-metals'_mean_Bader_charges_e": {"O": -1.22}, "mean_moment_in_the_electrode's_first_plane_muB": 0.8, "search": "PET-MAD relaxed 192 structures, and DFT tried 4. In J/m² over the chosen one they had 0.03, 0.00, 0.10, 0.11 in r²SCAN+rVV10, roughly, and -0.00, 0.00, 0.05, 0.05 on PET-MAD."}, "top": {"outermost_cations_to_the_electrode's_first_plane_A": 2.34, "that_plane's_buckling_A": 0.42, "outermost_non-metals'_heights_beyond_those_cations_A": {"O": [0.16, 0.18, 0.22, 0.35, 0.36, 0.58]}, "contacts_from_the_film_to_the_electrode": [{"pair": "O–Ni", "per_nm2": 8.8, "shortest_and_mean_A": [2.02, 2.06]}, {"pair": "Zr–Ni", "per_nm2": 20.2, "shortest_and_mean_A": [2.52, 3.09]}, {"pair": "Hf–Ni", "per_nm2": 17.7, "shortest_and_mean_A": [2.54, 3.05]}], "Bader_charge_of_the_electrode's_nearer_half_e_per_nm2": -1.42, "outermost_non-metals'_mean_Bader_charges_e": {"O": -1.26}, "mean_moment_in_the_electrode's_first_plane_muB": 0.63, "search": "PET-MAD relaxed 192 structures, and DFT tried 4. In J/m² over the chosen one they had 0.00, 0.00, 0.23, 0.23 in r²SCAN+rVV10, roughly, and 0.00, 0.17, 0.17, 0.18 on PET-MAD."}}, "r²SCAN+rVV10_structure": {"formula": "O96Zr24Hf24Ni75", "cell_A": [[5.247, 5.035, 0.0], [-5.242, 10.07, 0.0], [-2.512, 4.557, 30.587]], "only_these_atoms_are_printed": "those from 0.7 Å inside the outermost cations' planes to 3.7 Å outside", "atoms_x_y_z_A": "Ni -3.41 9.05 -2.85; Ni -2.66 6.66 -2.83; Ni -1.98 4.39 -2.81; Ni -1.01 8.32 -2.80; Ni 0.58 3.64 -2.80; Ni -0.28 6.07 -2.79; Ni 1.48 7.72 -2.77; Ni 4.71 4.75 -2.77; Ni 1.21 1.34 -2.76; Ni 0.85 10.04 -2.73; Ni 3.00 2.90 -2.73; Ni 0.18 12.32 -2.64; Ni 4.03 7.12 -2.63; Ni 2.35 5.42 -2.62; Ni -1.63 10.66 -2.59; O 0.81 5.08 -1.57; O 3.40 4.15 -1.31; O -4.46 8.59 -1.25; O -1.66 9.22 -1.21; O -1.35 3.51 -1.20; O 1.10 8.83 -1.20; Zr -2.83 7.74 -0.10; Zr 2.47 2.59 -0.06; Hf 5.02 4.95 -0.04; Hf -0.14 9.97 0.04; Zr 2.43 7.73 0.06; Hf -0.28 5.00 0.09; O 0.70 1.63 0.57; O -1.97 6.01 0.62; O 3.35 6.02 0.67; O 0.73 11.69 0.69; Hf 0.12 7.63 17.45; Zr -2.45 5.04 17.51; Hf 0.15 2.62 17.51; Zr -2.51 10.05 17.52; Hf 0.17 12.62 17.52; Zr 2.70 5.13 17.57; O 2.07 7.07 17.68; O -0.47 5.75 17.70; O -3.11 6.92 17.74; O -3.27 11.87 17.86; O -0.65 10.82 17.87; O 4.57 5.88 18.09; Ni -0.19 14.75 19.65; Ni 1.82 7.59 19.65; Ni -0.05 5.94 19.70; Ni -2.50 6.75 19.74; Ni -3.63 11.46 19.80; Ni -1.17 10.74 19.82; Ni 4.24 6.95 19.87; Ni -1.96 13.12 19.88; Ni -0.65 8.35 19.89; Ni -1.72 4.24 19.91; Ni 1.16 9.95 19.91; Ni -3.05 9.07 19.92; Ni 0.72 3.66 19.92; Ni 0.43 12.48 20.05; Ni 2.43 5.25 20.07"}}, "run_times": ["r²SCAN+rVV10 relaxation of the film's bulk crystal in VASP (12 atoms): 974 s on 32 vCPUs (AMD EPYC).", "r²SCAN+rVV10, PBEsol, LDA, RPBE, TASK band edges of the film's bulk crystal in VASP (12 atoms): 110 s on 32 vCPUs (AMD EPYC).", "HSE06 band edges of the film's bulk crystal in VASP (12 atoms): 2,856 s on 32 vCPUs (AMD EPYC).", "r²SCAN+rVV10 Berry phases and PBEsol optical permittivity of the film's bulk crystal in VASP (12 atoms): 1,084 s on 32 vCPUs (AMD EPYC).", "r²SCAN+rVV10 relaxation of an electrode's bulk crystal in VASP (4 atoms): 412 s on 16 vCPUs (AMD EPYC).", "search for an interface's structure with the learned potential PET-MAD, 2 runs (147 atoms): 820 to 1,115 s each on 32 vCPUs (AMD EPYC, Intel Xeon).", "first relaxation of a capacitor with the learned potential PET-MAD, 8 runs (183 to 219 atoms): 16 to 31 s each on 8 vCPUs (AMD EPYC, Intel Xeon).", "r²SCAN+rVV10 relaxation of a capacitor in VASP, with steps from PET-MAD, 9 runs (183 to 219 atoms): 11,296 to 19,281 s each on 32 vCPUs (AMD EPYC, Intel Xeon).", "r²SCAN+rVV10 relaxation of a capacitor in VASP, with no result as it passed its time limit: 36,004 s on 32 vCPUs (AMD EPYC).", "r²SCAN+rVV10 relaxation of a capacitor in VASP, with steps from PET-MAD (219 atoms): 18,703 s on 60 vCPUs (AMD EPYC).", "r²SCAN+rVV10 single point of a capacitor in VASP, with Bader charges by critic2 (219 atoms): 11,935 s on 32 vCPUs (AMD EPYC).", "PBEsol, LDA, RPBE single points of a capacitor in VASP (219 atoms): 19,945 s on 32 vCPUs (Intel Xeon).", "PBEsol single point of a capacitor in VASP (219 atoms): 8,308 s on 32 vCPUs (AMD EPYC).", "single points of a capacitor in VASP, with no result: 9,792 s on 32 vCPUs (AMD EPYC).", "r²SCAN+rVV10 band edges and Berry phase of a crystal that repeats the film's middle in VASP (12 atoms): 106 s on 32 vCPUs (AMD EPYC)."]}